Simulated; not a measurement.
{"material": "amorphous SiO₂/largely crystalline HfO₂ with an oxide layer of Ac", "family": "dipole layers between amorphous silica and largely crystalline hafnia", "design": {"dopant": "Ac", "codopant": null, "share": 50}, "added_cations_1e14_per_cm2": {"Ac": 7.26}, "method": "Learned potentials made this structure. NEP89 quenched the two films, and PET-MAD relaxed them, and then, with every mass set to 25 u, melted the middle of the stack at 5000 K, held it at 3200 K for 4.5 ps, cooled it to 1400 K in 9 ps and then to 100 K, and relaxed it. r²SCAN at 500 eV (PAW, Γ point, dipole correction) then relaxed it for up to 12 steps, towards 0.12 eV/Å. Atoms tagged 0 stayed where the potentials put them, and those tagged 2 moved as one body. The undoped stacks' and crystalline oxides' values were calculated beforehand in the DFT code, with the same PAW files. A threshold shift is the vacuum step of a blank, which is the same stack with a layer of HfO₂, less this stack's.", "check_against_measurements": "This method missed its check: for six elements, differences between mean shifts were 0.32 V off, where 0.25 was allowed and predicting no change gives 0.44. That supports a large change's direction, and not its size. The other quantities are unchecked. No measured shift was compared for Ac.", "limits": "There is no silicon channel, gate metal or fixed charge, and the layer was put at the interface by hand. The potentials have no explicit long-range electrostatics. PET-MAD's energies favour large dipoles more than r²SCAN's do, so it probably exaggerates differences between layers. The slab's free faces can set its gap. The melt's height is fixed by an assumed volume for each oxide, which the added thickness mostly repeats.", "note": "This is one small glass. Its step scatters from glass to glass by 0.6 to 1.2 V, depending on the layer, so only the mean of many is a prediction. A state's shares are as the DFT code divides it among the atoms, and another division would give other shares.", "zero_of_the_shifts": "The blank only adds HfO₂ to HfO₂, which should shift nothing, yet its vacuum step lies 0.26 ± 0.05 V from that of the stack with no layer, for an unknown cause. So the zero of these shifts is unsure by about that much, and those from the blank were mostly more negative than the measured ones.", "threshold_shift_of_all_cells_V": {"mean": -0.705, "standard_error": 0.076, "cells": 128, "mean_from_the_stack_with_no_layer": -0.44}, "r2SCAN": {"vacuum_step_hafnia_less_silica_eV": -0.891, "slab_gap_eV": 4.046, "highest_filled_state_shares": {"O": 0.94, "Si": 0.02, "Hf": 0.01, "Ac": 0.03}, "lowest_empty_state_shares": {"O": 0.38, "Si": 0.0, "Hf": 0.61, "Ac": 0.01}, "threshold_shift_V": -0.479, "largest_force_left_eV_per_angstrom": 0.081, "dopants": {"Ac": {"effective_coordination_number": 6.05, "oxygen_bond_angstrom": 2.558, "share_of_its_oxygens_on_Si": 0.5, "share_of_its_oxygens_on_Hf": 0.53}}, "Si_O_Si_bridges": 42, "oxygens_on_one_Si": 13, "O_O_bonds": 0}, "structure_from_the_learned_potentials": {"cell_angstrom": [10.5, 10.5, 30.0], "elements": "O O Si O O O O Si Si O O Si O O O Si O O Si Si Si O O Si O O O Si O O Si Si O O O O O Si Si O O O Si Si O O Si O O Si O O O O O O O O O Si O Si Si O O O O Si Si O O Si Hf O O O Hf Hf O O O Hf O Hf O Hf Hf O O Hf Hf O O O O Hf O O O O Hf Hf O Hf Hf O O O O O O O O O Hf Hf Hf Hf O O O O O Hf O O Hf O O O O Hf O O O Hf Hf O O O Hf O O O O Ac Ac O Ac Ac O O O Ac O Ac Ac O Ac O O O O O", "tags": "10001011101011000110110111110011001110110101000100010101111001010000100011221212111121222222212221121212211211221112122212211111111212221122122111111111111111111111", "positions_angstrom": [[9.55, 1.394, 11.507], [0.514, 7.755, 8.089], [7.578, 5.099, 6.128], [5.448, 2.96, 7.482], [10.443, 9.578, 10.682], [6.96, 9.418, 5.91], [10.159, 7.575, 11.956], [8.703, 5.524, 15.356], [2.688, 0.52, 9.556], [1.35, 4.02, 5.543], [0.044, 1.292, 14.05], [0.034, 3.964, 6.528], [1.258, 1.199, 9.94], [3.514, 0.148, 10.918], [3.249, 5.728, 5.774], [6.077, 6.374, 8.381], [7.47, 6.648, 5.554], [9.831, 6.063, 9.862], [10.236, 0.609, 10.179], [3.808, 7.034, 6.538], [4.911, 0.571, 11.622], [6.165, 0.856, 10.69], [5.039, 7.69, 5.709], [9.306, 0.86, 13.038], [0.954, 5.357, 12.255], [8.156, 9.716, 10.282], [5.171, 9.852, 12.702], [6.232, 7.587, 11.06], [6.71, 7.757, 7.814], [0.316, 5.029, 7.719], [6.723, 10.164, 9.719], [3.345, 1.979, 13.455], [4.504, 6.445, 7.912], [2.979, 3.756, 7.615], [8.077, 1.181, 14.097], [3.66, 2.615, 14.882], [5.422, 7.221, 14.903], [4.164, 3.02, 8.439], [0.288, 6.307, 11.17], [7.141, 5.098, 15.541], [4.05, 3.232, 5.291], [1.657, 6.322, 9.99], [5.555, 2.891, 5.875], [9.083, 8.839, 11.424], [9.461, 0.794, 8.722], [3.743, 1.508, 8.847], [9.966, 0.881, 7.192], [5.766, 8.88, 10.148], [0.534, 10.145, 6.88], [2.902, 4.169, 6.023], [2.411, 9.718, 8.619], [6.181, 6.335, 10.0], [6.595, 4.036, 5.363], [4.778, 1.88, 12.607], [0.008, 2.388, 6.915], [9.114, 9.7, 12.903], [7.667, 7.853, 11.775], [5.129, 7.083, 12.189], [4.74, 9.901, 15.187], [0.559, 6.25, 8.73], [9.084, 4.483, 5.962], [3.966, 9.721, 13.817], [1.488, 8.949, 7.533], [4.499, 3.8, 9.776], [8.576, 0.774, 6.382], [6.12, 1.372, 5.7], [6.996, 5.216, 7.663], [7.029, 0.372, 6.636], [4.412, 6.94, 13.709], [2.605, 8.134, 6.647], [6.599, 0.377, 8.261], [6.583, 7.89, 6.19], [1.331, 2.022, 18.69], [5.46, 10.347, 19.452], [6.465, 5.604, 24.701], [1.546, 0.356, 22.895], [3.55, 3.927, 20.635], [2.657, 9.103, 23.177], [6.357, 8.661, 17.289], [9.323, 3.855, 22.697], [7.365, 4.038, 18.72], [9.321, 3.854, 18.102], [5.147, 2.531, 20.108], [6.85, 3.867, 20.589], [4.023, 2.106, 24.665], [0.049, 9.495, 18.111], [0.071, 0.353, 24.282], [4.076, 0.357, 22.701], [9.272, 2.106, 24.657], [2.66, 2.106, 23.186], [7.907, 5.604, 23.173], [9.27, 5.609, 24.653], [6.467, 9.099, 24.702], [2.698, 2.06, 21.05], [1.214, 2.104, 24.709], [5.322, 0.351, 24.286], [4.074, 3.853, 22.702], [8.254, 9.291, 20.973], [8.692, 10.393, 18.711], [6.793, 3.852, 22.894], [4.114, 7.229, 20.515], [5.32, 7.351, 24.28], [0.304, 7.913, 19.349], [5.321, 3.852, 24.287], [7.909, 2.103, 23.179], [7.884, 5.526, 21.08], [2.698, 5.698, 21.002], [1.544, 3.854, 22.896], [2.813, 3.571, 18.8], [3.229, 9.106, 20.863], [9.321, 7.353, 22.69], [6.793, 0.353, 22.892], [10.121, 5.288, 19.441], [0.72, 0.808, 17.154], [4.668, 2.47, 18.102], [0.068, 3.854, 24.285], [7.083, 9.109, 19.213], [2.657, 5.606, 23.179], [1.213, 5.607, 24.703], [9.325, 0.358, 22.694], [0.634, 0.18, 19.691], [4.071, 7.352, 22.695], [6.466, 2.1, 24.706], [3.978, 0.446, 20.585], [7.856, 2.092, 21.042], [10.019, 2.434, 19.494], [9.276, 0.673, 20.515], [5.17, 5.116, 20.251], [9.306, 5.486, 16.892], [1.371, 6.219, 15.561], [3.2, 0.966, 18.634], [0.068, 7.354, 24.277], [5.898, 7.746, 20.088], [1.54, 7.354, 22.885], [4.023, 9.102, 24.652], [7.907, 9.103, 23.171], [9.673, 1.183, 15.887], [3.71, 7.144, 18.512], [6.791, 7.353, 22.884], [1.215, 9.101, 24.702], [9.317, 6.868, 20.323], [9.272, 9.105, 24.647], [4.022, 5.607, 24.657], [9.385, 9.717, 16.114], [5.001, 4.046, 17.028], [3.329, 4.91, 11.313], [6.178, 6.076, 17.661], [5.61, 1.32, 16.908], [4.009, 9.449, 17.368], [1.489, 6.134, 17.963], [8.498, 2.523, 16.67], [2.857, 0.385, 13.602], [1.463, 8.624, 16.938], [6.243, 2.87, 15.181], [8.827, 7.109, 14.903], [1.293, 4.131, 14.504], [7.157, 8.943, 14.952], [9.481, 4.501, 14.407], [0.557, 8.116, 14.621], [3.634, 5.551, 13.647], [2.408, 2.945, 12.589], [3.273, 8.231, 13.718], [0.673, 3.408, 17.258], [8.17, 7.387, 18.839]]}, "structure_after_r2SCAN": {"cell_angstrom": [10.5, 10.5, 30.0], "elements": "O O Si O O O O Si Si O O Si O O O Si O O Si Si Si O O Si O O O Si O O Si Si O O O O O Si Si O O O Si Si O O Si O O Si O O O O O O O O O Si O Si Si O O O O Si Si O O Si Hf O O O Hf Hf O O O Hf O Hf O Hf Hf O O Hf Hf O O O O Hf O O O O Hf Hf O Hf Hf O O O O O O O O O Hf Hf Hf Hf O O O O O Hf O O Hf O O O O Hf O O O Hf Hf O O O Hf O O O O Ac Ac O Ac Ac O O O Ac O Ac Ac O Ac O O O O O", "tags": "10001011101011000110110111110011001110110101000100010101111001010000100011221212111121222222212221121212211211221112122212211111111212221122122111111111111111111111", "positions_angstrom": [[9.481, 1.479, 11.416], [0.514, 7.755, 8.089], [7.578, 5.099, 6.128], [5.448, 2.96, 7.482], [10.419, 9.644, 10.676], [6.96, 9.418, 5.91], [10.105, 7.636, 11.893], [8.546, 5.745, 15.178], [2.672, 0.531, 9.541], [1.35, 4.02, 5.543], [-0.077, 1.413, 13.964], [0.034, 3.964, 6.528], [1.251, 1.241, 9.887], [3.486, 0.145, 10.885], [3.249, 5.728, 5.774], [6.077, 6.374, 8.381], [7.47, 6.648, 5.554], [9.822, 6.071, 9.838], [10.232, 0.666, 10.17], [3.808, 7.034, 6.538], [4.855, 0.615, 11.615], [6.141, 0.863, 10.708], [5.039, 7.69, 5.709], [9.203, 0.977, 12.954], [0.937, 5.444, 12.234], [8.131, 9.702, 10.202], [5.102, 9.874, 12.666], [6.198, 7.604, 11.047], [6.71, 7.757, 7.814], [0.316, 5.029, 7.719], [6.68, 10.168, 9.723], [3.121, 1.966, 13.388], [4.504, 6.445, 7.912], [2.979, 3.756, 7.615], [7.935, 1.325, 13.949], [3.349, 2.58, 14.839], [5.314, 7.385, 14.878], [4.164, 3.02, 8.439], [0.266, 6.364, 11.148], [6.987, 5.288, 15.34], [4.05, 3.232, 5.291], [1.65, 6.358, 9.97], [5.555, 2.891, 5.875], [9.029, 8.894, 11.39], [9.461, 0.794, 8.722], [3.743, 1.508, 8.847], [9.966, 0.881, 7.192], [5.719, 8.883, 10.118], [0.534, 10.145, 6.88], [2.902, 4.169, 6.023], [2.411, 9.718, 8.619], [6.194, 6.343, 9.99], [6.595, 4.036, 5.363], [4.622, 1.909, 12.597], [0.008, 2.388, 6.915], [9.032, 9.81, 12.831], [7.621, 7.907, 11.758], [5.09, 7.096, 12.152], [4.541, 10.039, 15.082], [0.559, 6.25, 8.73], [9.084, 4.483, 5.962], [3.824, 9.736, 13.711], [1.488, 8.949, 7.533], [4.507, 3.805, 9.762], [8.576, 0.774, 6.382], [6.12, 1.372, 5.7], [6.996, 5.216, 7.663], [7.029, 0.372, 6.636], [4.364, 6.981, 13.674], [2.605, 8.134, 6.647], [6.599, 0.377, 8.261], [6.583, 7.89, 6.19], [1.079, 2.33, 18.56], [5.222, 10.693, 19.346], [6.188, 5.952, 24.531], [1.269, 0.704, 22.725], [3.284, 4.269, 20.448], [2.38, 9.451, 23.007], [6.114, 8.964, 17.182], [9.046, 4.202, 22.526], [7.101, 4.329, 18.561], [9.046, 4.121, 17.922], [4.876, 2.876, 19.969], [6.573, 4.197, 20.414], [3.746, 2.454, 24.495], [-0.199, 9.775, 17.984], [-0.207, 0.7, 24.112], [3.799, 0.705, 22.531], [8.994, 2.454, 24.486], [2.383, 2.454, 23.016], [7.63, 5.951, 23.003], [8.993, 5.956, 24.482], [6.189, 9.447, 24.531], [2.408, 2.409, 20.888], [0.937, 2.452, 24.539], [5.044, 0.698, 24.116], [3.796, 4.201, 22.532], [7.982, 9.642, 20.841], [8.45, 10.7, 18.579], [6.515, 4.199, 22.724], [3.892, 7.544, 20.344], [5.043, 7.699, 24.109], [0.04, 8.214, 19.241], [5.044, 4.2, 24.117], [7.632, 2.451, 23.009], [7.602, 5.851, 20.931], [2.423, 6.031, 20.844], [1.266, 4.202, 22.726], [2.555, 3.912, 18.623], [2.974, 9.438, 20.713], [9.043, 7.7, 22.52], [6.516, 0.7, 22.722], [9.837, 5.568, 19.282], [0.505, 1.075, 17.05], [4.449, 2.765, 17.931], [-0.209, 4.202, 24.114], [6.825, 9.423, 19.067], [2.38, 5.953, 23.009], [0.935, 5.954, 24.533], [9.047, 0.705, 22.524], [0.38, 0.488, 19.577], [3.794, 7.699, 22.525], [6.188, 2.448, 24.535], [3.709, 0.776, 20.42], [7.591, 2.436, 20.887], [9.768, 2.753, 19.35], [9.023, 0.999, 20.351], [4.903, 5.468, 20.111], [9.083, 5.761, 16.747], [1.261, 6.431, 15.448], [2.957, 1.297, 18.489], [-0.209, 7.701, 24.106], [5.667, 8.111, 20.02], [1.262, 7.702, 22.714], [3.746, 9.45, 24.482], [7.63, 9.45, 23.001], [9.483, 1.432, 15.774], [3.495, 7.459, 18.372], [6.514, 7.701, 22.714], [0.938, 9.448, 24.531], [9.056, 7.154, 20.151], [8.995, 9.452, 24.477], [3.744, 5.954, 24.487], [9.17, 9.983, 16.043], [4.766, 4.307, 16.823], [3.292, 4.904, 11.328], [5.951, 6.379, 17.398], [5.396, 1.589, 16.789], [3.741, 9.752, 17.254], [1.248, 6.404, 17.848], [8.258, 2.751, 16.522], [2.667, 0.349, 13.444], [1.224, 8.889, 16.833], [6.051, 3.087, 15.005], [8.659, 7.333, 14.734], [1.21, 4.278, 14.49], [7.014, 9.214, 14.838], [9.371, 4.7, 14.293], [0.418, 8.334, 14.501], [3.682, 5.54, 13.658], [2.249, 2.95, 12.48], [3.186, 8.228, 13.586], [0.416, 3.661, 17.1], [7.915, 7.695, 18.691]]}, "run_times": ["melt and quench of 2 cells with the learned potential PET-MAD, 64 runs (164 atoms): 2,915 to 5,634 s each on 4 vCPUs (AMD EPYC, Intel Xeon).", "r²SCAN relaxation, 128 runs (164 atoms): 361 to 2,056 s each on 16 vCPUs (AMD EPYC, Intel Xeon).", "HSE06 single point, 4 runs (164 atoms): 862 to 1,192 s each on 16 vCPUs (AMD EPYC)."]}